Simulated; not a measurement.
{"series": "Ions by the loss of F from MF2, in the gas", "what_changes": "the central atom, M", "about": "These values are gathered from the members' own records, and the series may have further members that aren't given here. A pair of members is compared in the methods that have both. The methods disagree on it if two put it in opposite orders, each by more than any stated margin, and it's otherwise too close to tell if one is within that margin. Signs are counted likewise. A percentage is null where the mean size is within the margin. Agreement between methods doesn't show that they're right.", "quantities": [{"quantity": "the threshold at 0 K of dissociative attachment, with the electron on what is lost, in eV", "methods_and_checks": ["A threshold is the least energy that an electron has to bring for the parts at rest, with no barrier or resonance calculated, and a negative one means that the step gives out energy. Single points in PySCF, in a triple-zeta basis with diffuse functions (quadruple zeta for CCSD(T)), on ωB97X-D3(BJ) structures, with a shared spin–orbit shift and, unless the value is vertical, zero-point energy. A member may never have been made. Each ion has the lowest form that any start reached. Other isomers weren't searched for, and may lie lower. Thresholds of attachment aren't checked against measurements."], "members": [{"member": "e⁻ + BeF2 → BeF + F⁻", "ωB97M-V": 3.86, "PBE0-D3(BJ)": 3.69, "r²SCAN-D4": 3.69, "B2GP-PLYP-D3(BJ)": 3.73, "CCSD(T)": 3.92}, {"member": "e⁻ + MgF2 → MgF + F⁻", "ωB97M-V": 2.66, "PBE0-D3(BJ)": 2.51, "r²SCAN-D4": 2.57, "B2GP-PLYP-D3(BJ)": 2.57, "CCSD(T)": 2.7}, {"member": "e⁻ + CaF2 → CaF + F⁻", "ωB97M-V": 2.71, "PBE0-D3(BJ)": 2.6, "r²SCAN-D4": 2.72, "B2GP-PLYP-D3(BJ)": 2.57, "CCSD(T)": 2.72}, {"member": "e⁻ + SrF2 → SrF + F⁻", "ωB97M-V": 2.6, "PBE0-D3(BJ)": 2.5, "r²SCAN-D4": 2.61, "B2GP-PLYP-D3(BJ)": 2.47, "CCSD(T)": 2.53}, {"member": "e⁻ + BaF2 → BaF + F⁻", "ωB97M-V": 2.77, "PBE0-D3(BJ)": 2.67, "r²SCAN-D4": 2.78, "B2GP-PLYP-D3(BJ)": 2.6, "CCSD(T)": 2.65}, {"member": "e⁻ + ScF2 → ScF + F⁻", "note": "In ωB97M-V, ScF is a mixture of spins (⟨S²⟩ is 0.35, against 0.00 for a pure singlet), and no energy is corrected for that.", "ωB97M-V": 3.04, "PBE0-D3(BJ)": 3.22, "r²SCAN-D4": 3.31, "B2GP-PLYP-D3(BJ)": 3.15, "CCSD(T)": 3.09}, {"member": "e⁻ + YF2 → YF + F⁻", "ωB97M-V": 2.87, "PBE0-D3(BJ)": 3.15, "r²SCAN-D4": 3.45, "B2GP-PLYP-D3(BJ)": 2.91, "CCSD(T)": 2.84}, {"member": "e⁻ + LaF2 → LaF + F⁻", "note": "In ωB97M-V, LaF is a mixture of spins (⟨S²⟩ is 0.21, against 0.00 for a pure singlet), and no energy is corrected for that.", "ωB97M-V": 3.25, "PBE0-D3(BJ)": 3.31, "r²SCAN-D4": 3.33, "B2GP-PLYP-D3(BJ)": 3.24, "CCSD(T)": 3.22}, {"member": "e⁻ + LuF2 → LuF + F⁻", "ωB97M-V": 2.31, "PBE0-D3(BJ)": 2.58, "r²SCAN-D4": 2.9, "B2GP-PLYP-D3(BJ)": 2.41, "CCSD(T)": 2.37}, {"member": "e⁻ + TiF2 → TiF + F⁻", "ωB97M-V": 3.06, "PBE0-D3(BJ)": 3.04, "r²SCAN-D4": 3.16, "B2GP-PLYP-D3(BJ)": 3.1, "CCSD(T)": 3.24}, {"member": "e⁻ + HfF2 → HfF + F⁻", "ωB97M-V": 3.37, "PBE0-D3(BJ)": 3.36, "r²SCAN-D4": 3.57, "B2GP-PLYP-D3(BJ)": 3.4, "CCSD(T)": 3.46}, {"member": "e⁻ + NbF2 → NbF + F⁻", "ωB97M-V": 3.25, "PBE0-D3(BJ)": 3.23, "r²SCAN-D4": 3.29, "B2GP-PLYP-D3(BJ)": 3.35, "CCSD(T)": 3.37}, {"member": "e⁻ + TaF2 → TaF + F⁻", "note": "The methods disagree on the spin of TaF2: the doublet is lower in ωB97M-V, by up to 0.05 eV. The relaxed TaF2 is taken as the quartet in every method. In the reference determinant of CCSD(T), TaF is a mixture of spins (⟨S²⟩ is 2.16, against 2.00 for a pure triplet), which makes CCSD(T) and B2GP-PLYP-D3(BJ) less sure.", "ωB97M-V": 3.04, "PBE0-D3(BJ)": 3.43, "r²SCAN-D4": 3.68, "B2GP-PLYP-D3(BJ)": 3.25, "CCSD(T)": 3.11}, {"member": "e⁻ + CrF2 → CrF + F⁻", "ωB97M-V": 1.79, "PBE0-D3(BJ)": 1.75, "r²SCAN-D4": 1.82, "B2GP-PLYP-D3(BJ)": 1.84, "CCSD(T)": 1.94}, {"member": "e⁻ + MoF2 → MoF + F⁻", "ωB97M-V": 1.92, "PBE0-D3(BJ)": 1.9, "r²SCAN-D4": 1.96, "B2GP-PLYP-D3(BJ)": 1.92, "CCSD(T)": 1.91}, {"member": "e⁻ + WF2 → WF + F⁻", "note": "The methods disagree on the spin of WF2: the singlet is lower in r²SCAN-D4, by up to 0.13 eV. The relaxed WF2 is taken as the triplet in every method. The methods disagree on the spin of WF2: the quintet is lower in r²SCAN-D4, by up to 0.09 eV. The relaxed WF2 is taken as the triplet in every method.", "ωB97M-V": 3.27, "PBE0-D3(BJ)": 2.8, "r²SCAN-D4": 2.74, "B2GP-PLYP-D3(BJ)": 3.19, "CCSD(T)": 3.05}, {"member": "e⁻ + MnF2 → MnF + F⁻", "ωB97M-V": 2.25, "PBE0-D3(BJ)": 2.2, "r²SCAN-D4": 2.26, "B2GP-PLYP-D3(BJ)": 2.18, "CCSD(T)": 2.25}, {"member": "e⁻ + ReF2 → ReF + F⁻", "note": "The methods disagree on the spin of ReF: the septet is lower in r²SCAN-D4, by up to 0.07 eV. The relaxed ReF is taken as the quintet in every method.", "ωB97M-V": 1.78, "PBE0-D3(BJ)": 2.23, "r²SCAN-D4": 2.39, "B2GP-PLYP-D3(BJ)": 1.94, "CCSD(T)": 1.99}, {"member": "e⁻ + FeF2 → FeF + F⁻", "note": "The quartet of FeF lies too close to its sextet to be sure of its spin.", "ωB97M-V": 2.48, "PBE0-D3(BJ)": 2.36, "r²SCAN-D4": 2.46, "B2GP-PLYP-D3(BJ)": 2.33, "CCSD(T)": 2.44}, {"member": "e⁻ + RuF2 → RuF + F⁻", "ωB97M-V": 1.7, "PBE0-D3(BJ)": 1.93, "r²SCAN-D4": 2.15, "B2GP-PLYP-D3(BJ)": 1.83, "CCSD(T)": 2.0}, {"member": "e⁻ + OsF2 → OsF + F⁻", "note": "The spin–orbit shift, which is only rough for a transition metal's ions, is 0.38 eV for this value.", "ωB97M-V": 1.83, "PBE0-D3(BJ)": 2.01, "r²SCAN-D4": 1.97, "B2GP-PLYP-D3(BJ)": 1.81, "CCSD(T)": 1.83}, {"member": "e⁻ + CoF2 → CoF + F⁻", "note": "The methods disagree on the spin of CoF: the quintet is lower in B2GP-PLYP-D3(BJ), by up to 0.10 eV. The relaxed CoF is taken as the triplet in every method. In ωB97M-V, CoF is a mixture of spins (⟨S²⟩ is 2.34, against 2.00 for a pure triplet), and no energy is corrected for that.", "ωB97M-V": 1.91, "PBE0-D3(BJ)": 2.07, "r²SCAN-D4": 2.03, "B2GP-PLYP-D3(BJ)": 2.16, "CCSD(T)": 2.19}, {"member": "e⁻ + RhF2 → RhF + F⁻", "note": "In r²SCAN-D4, RhF slid away from the electronic state that it started in.", "ωB97M-V": 0.98, "PBE0-D3(BJ)": 1.18, "r²SCAN-D4": 1.33, "B2GP-PLYP-D3(BJ)": 1.01, "CCSD(T)": 1.14}, {"member": "e⁻ + IrF2 → IrF + F⁻", "ωB97M-V": 1.58, "PBE0-D3(BJ)": 1.65, "r²SCAN-D4": 1.48, "B2GP-PLYP-D3(BJ)": 1.47, "CCSD(T)": 1.53}, {"member": "e⁻ + NiF2 → NiF + F⁻", "note": "In r²SCAN-D4, NiF slid away from the electronic state that it started in.", "ωB97M-V": 1.68, "PBE0-D3(BJ)": 1.87, "r²SCAN-D4": 2.08, "B2GP-PLYP-D3(BJ)": 1.34, "CCSD(T)": 1.88}, {"member": "e⁻ + PdF2 → PdF + F⁻", "note": "The singlet of PdF2 lies too close to its triplet to be sure of its spin.", "ωB97M-V": -0.4, "PBE0-D3(BJ)": -0.15, "r²SCAN-D4": 0.21, "B2GP-PLYP-D3(BJ)": -0.42, "CCSD(T)": -0.29}, {"member": "e⁻ + PtF2 → PtF + F⁻", "ωB97M-V": 1.03, "PBE0-D3(BJ)": 1.29, "r²SCAN-D4": 1.81, "B2GP-PLYP-D3(BJ)": 1.1, "CCSD(T)": 1.25}, {"member": "e⁻ + CuF2 → CuF + F⁻", "ωB97M-V": 0.42, "PBE0-D3(BJ)": 0.59, "r²SCAN-D4": 0.74, "B2GP-PLYP-D3(BJ)": -0.06, "CCSD(T)": 0.44}, {"member": "e⁻ + AgF2 → AgF + F⁻", "ωB97M-V": -1.41, "PBE0-D3(BJ)": -1.17, "r²SCAN-D4": -0.83, "B2GP-PLYP-D3(BJ)": -1.5, "CCSD(T)": -1.43}, {"member": "e⁻ + AuF2 → AuF + F⁻", "note": "The spin–orbit shift, which is only rough for a transition metal's ions, is 0.35 eV for this value. In B2GP-PLYP-D3(BJ), AuF2 slid away from the electronic state that it started in.", "ωB97M-V": -0.36, "PBE0-D3(BJ)": -0.12, "r²SCAN-D4": 0.32, "B2GP-PLYP-D3(BJ)": -0.44, "CCSD(T)": -0.49}, {"member": "e⁻ + ZnF2 → ZnF + F⁻", "ωB97M-V": 1.78, "PBE0-D3(BJ)": 1.74, "r²SCAN-D4": 1.79, "B2GP-PLYP-D3(BJ)": 1.73, "CCSD(T)": 1.91}, {"member": "e⁻ + CdF2 → CdF + F⁻", "ωB97M-V": 1.15, "PBE0-D3(BJ)": 1.07, "r²SCAN-D4": 1.13, "B2GP-PLYP-D3(BJ)": 1.01, "CCSD(T)": 1.09}, {"member": "e⁻ + AlF2 → AlF + F⁻", "ωB97M-V": 0.97, "PBE0-D3(BJ)": 1.28, "r²SCAN-D4": 1.51, "B2GP-PLYP-D3(BJ)": 1.2, "CCSD(T)": 1.19}, {"member": "e⁻ + GaF2 → GaF + F⁻", "ωB97M-V": -0.52, "PBE0-D3(BJ)": -0.34, "r²SCAN-D4": -0.19, "B2GP-PLYP-D3(BJ)": -0.43, "CCSD(T)": -0.45}, {"member": "e⁻ + InF2 → InF + F⁻", "ωB97M-V": -0.78, "PBE0-D3(BJ)": -0.69, "r²SCAN-D4": -0.53, "B2GP-PLYP-D3(BJ)": -0.9, "CCSD(T)": -0.84}, {"member": "e⁻ + CF2 → CF + F⁻", "ωB97M-V": 2.04, "PBE0-D3(BJ)": 2.02, "r²SCAN-D4": 1.99, "B2GP-PLYP-D3(BJ)": 1.84, "CCSD(T)": 1.94}, {"member": "e⁻ + SiF2 → SiF + F⁻", "ωB97M-V": 3.33, "PBE0-D3(BJ)": 3.17, "r²SCAN-D4": 3.23, "B2GP-PLYP-D3(BJ)": 3.19, "CCSD(T)": 3.28}, {"member": "e⁻ + GeF2 → GeF + F⁻", "ωB97M-V": 2.3, "PBE0-D3(BJ)": 2.28, "r²SCAN-D4": 2.36, "B2GP-PLYP-D3(BJ)": 2.27, "CCSD(T)": 2.32}, {"member": "e⁻ + SnF2 → SnF + F⁻", "ωB97M-V": 1.88, "PBE0-D3(BJ)": 1.88, "r²SCAN-D4": 1.97, "B2GP-PLYP-D3(BJ)": 1.85, "CCSD(T)": 1.92}, {"member": "e⁻ + PbF2 → PbF + F⁻", "ωB97M-V": 1.08, "PBE0-D3(BJ)": 1.11, "r²SCAN-D4": 1.2, "B2GP-PLYP-D3(BJ)": 1.07, "CCSD(T)": 1.13}, {"member": "e⁻ + PF2 → PF + F⁻", "ωB97M-V": 1.87, "PBE0-D3(BJ)": 1.81, "r²SCAN-D4": 1.82, "B2GP-PLYP-D3(BJ)": 1.7, "CCSD(T)": 1.73}, {"member": "e⁻ + AsF2 → AsF + F⁻", "ωB97M-V": 1.25, "PBE0-D3(BJ)": 1.26, "r²SCAN-D4": 1.31, "B2GP-PLYP-D3(BJ)": 1.17, "CCSD(T)": 1.2}, {"member": "e⁻ + SbF2 → SbF + F⁻", "ωB97M-V": 1.17, "PBE0-D3(BJ)": 1.18, "r²SCAN-D4": 1.25, "B2GP-PLYP-D3(BJ)": 1.12, "CCSD(T)": 1.16}, {"member": "e⁻ + BiF2 → BiF + F⁻", "ωB97M-V": 0.47, "PBE0-D3(BJ)": 0.49, "r²SCAN-D4": 0.56, "B2GP-PLYP-D3(BJ)": 0.43, "CCSD(T)": 0.44}, {"member": "e⁻ + OF2 → OF + F⁻", "ωB97M-V": -1.69, "PBE0-D3(BJ)": -1.68, "r²SCAN-D4": -1.59, "B2GP-PLYP-D3(BJ)": -1.88, "CCSD(T)": -1.72}, {"member": "e⁻ + SF2 → SF + F⁻", "ωB97M-V": 0.55, "PBE0-D3(BJ)": 0.52, "r²SCAN-D4": 0.52, "B2GP-PLYP-D3(BJ)": 0.35, "CCSD(T)": 0.45}, {"member": "e⁻ + SeF2 → SeF + F⁻", "ωB97M-V": 0.2, "PBE0-D3(BJ)": 0.25, "r²SCAN-D4": 0.28, "B2GP-PLYP-D3(BJ)": 0.12, "CCSD(T)": 0.23}, {"member": "e⁻ + TeF2 → TeF + F⁻", "ωB97M-V": 0.28, "PBE0-D3(BJ)": 0.32, "r²SCAN-D4": 0.37, "B2GP-PLYP-D3(BJ)": 0.23, "CCSD(T)": 0.36}, {"member": "e⁻ + ClF2 → ClF + F⁻", "ωB97M-V": -2.59, "PBE0-D3(BJ)": -2.26, "r²SCAN-D4": -1.99, "B2GP-PLYP-D3(BJ)": -2.66, "CCSD(T)": -2.75}, {"member": "e⁻ + BrF2 → BrF + F⁻", "ωB97M-V": -2.07, "PBE0-D3(BJ)": -1.79, "r²SCAN-D4": -1.57, "B2GP-PLYP-D3(BJ)": -2.1, "CCSD(T)": -2.19}, {"member": "e⁻ + IF2 → IF + F⁻", "ωB97M-V": -1.28, "PBE0-D3(BJ)": -1.08, "r²SCAN-D4": -0.89, "B2GP-PLYP-D3(BJ)": -1.3, "CCSD(T)": -1.31}, {"member": "e⁻ + XeF2 → XeF + F⁻", "ωB97M-V": -1.12, "PBE0-D3(BJ)": -1.03, "r²SCAN-D4": -0.96, "B2GP-PLYP-D3(BJ)": -1.02, "CCSD(T)": -0.82}], "agreement": {"margin": 0.05, "all methods": {"on_each_member's_sign": {"agree": 49, "disagree": 3}, "on_each_pair's_order": {"agree": 1188, "disagree": 78, "too_close_to_tell": 60}}, "PBE0-D3(BJ) against ωB97M-V": {"on_each_member's_sign": {"agree": 52, "disagree": 0}, "on_each_pair's_order": {"agree": 1240, "disagree": 34, "too_close_to_tell": 52}, "mean_difference": 0.0708, "mean_absolute_difference_as_percent_of_the_mean_size": 7.6, "mean_absolute_difference_in_changes_between_members_as_percent_of_their_mean_size": 10.8}, "r²SCAN-D4 against ωB97M-V": {"on_each_member's_sign": {"agree": 50, "disagree": 2}, "on_each_pair's_order": {"agree": 1211, "disagree": 59, "too_close_to_tell": 56}, "mean_difference": 0.193, "mean_absolute_difference_as_percent_of_the_mean_size": 12.9, "mean_absolute_difference_in_changes_between_members_as_percent_of_their_mean_size": 16.9}, "B2GP-PLYP-D3(BJ) against ωB97M-V": {"on_each_member's_sign": {"agree": 51, "disagree": 1}, "on_each_pair's_order": {"agree": 1247, "disagree": 22, "too_close_to_tell": 57}, "mean_difference": -0.0398, "mean_absolute_difference_as_percent_of_the_mean_size": 5.8, "mean_absolute_difference_in_changes_between_members_as_percent_of_their_mean_size": 8.3}, "CCSD(T) against ωB97M-V": {"on_each_member's_sign": {"agree": 52, "disagree": 0}, "on_each_pair's_order": {"agree": 1242, "disagree": 22, "too_close_to_tell": 62}, "mean_difference": 0.031, "mean_absolute_difference_as_percent_of_the_mean_size": 5.1, "mean_absolute_difference_in_changes_between_members_as_percent_of_their_mean_size": 7.7}}}, {"quantity": "the threshold at 0 K of dissociative ionisation, in eV", "methods_and_checks": ["A threshold is the least energy that an electron has to bring for the parts at rest, with no barrier or resonance calculated, and a negative one means that the step gives out energy. Single points in PySCF, in a triple-zeta basis with diffuse functions (quadruple zeta for CCSD(T)), on ωB97X-D3(BJ) structures, with a shared spin–orbit shift and, unless the value is vertical, zero-point energy. A member may never have been made. Each ion has the lowest form that any start reached. Other isomers weren't searched for, and may lie lower. The check that follows covers only the members that are marked as within it. On 16 measured thresholds of dissociative ionisation (of halomethanes, three hydrides and three carbonyls), ωB97M-V is off by a mean of 0.25 eV (2.1%), which passes the limit of 3% that was set beforehand, as do its trends."], "members": [{"member": "e⁻ + BeF2 → BeF⁺ + F + 2 e⁻", "ωB97M-V": 16.12, "PBE0-D3(BJ)": 16.11, "r²SCAN-D4": 16.13, "B2GP-PLYP-D3(BJ)": 16.19, "CCSD(T)": 16.27}, {"member": "e⁻ + MgF2 → MgF⁺ + F + 2 e⁻", "ωB97M-V": 13.76, "PBE0-D3(BJ)": 13.7, "r²SCAN-D4": 13.75, "B2GP-PLYP-D3(BJ)": 13.82, "CCSD(T)": 13.84}, {"member": "e⁻ + CaF2 → CaF⁺ + F + 2 e⁻", "ωB97M-V": 11.77, "PBE0-D3(BJ)": 11.66, "r²SCAN-D4": 11.71, "B2GP-PLYP-D3(BJ)": 11.8, "CCSD(T)": 11.89}, {"member": "e⁻ + SrF2 → SrF⁺ + F + 2 e⁻", "ωB97M-V": 11.24, "PBE0-D3(BJ)": 11.14, "r²SCAN-D4": 11.2, "B2GP-PLYP-D3(BJ)": 11.25, "CCSD(T)": 11.27}, {"member": "e⁻ + BaF2 → BaF⁺ + F + 2 e⁻", "ωB97M-V": 10.75, "PBE0-D3(BJ)": 10.68, "r²SCAN-D4": 10.76, "B2GP-PLYP-D3(BJ)": 10.74, "CCSD(T)": 10.78}, {"member": "e⁻ + ScF2 → ScF⁺ + F + 2 e⁻", "note": "ωB97M-V is 0.38 eV from CCSD(T) for this value, so the main value is unsure.", "ωB97M-V": 12.83, "PBE0-D3(BJ)": 12.86, "r²SCAN-D4": 13.07, "B2GP-PLYP-D3(BJ)": 13.07, "CCSD(T)": 13.21}, {"member": "e⁻ + YF2 → YF⁺ + F + 2 e⁻", "ωB97M-V": 12.86, "PBE0-D3(BJ)": 12.84, "r²SCAN-D4": 12.92, "B2GP-PLYP-D3(BJ)": 12.84, "CCSD(T)": 12.88}, {"member": "e⁻ + LaF2 → LaF⁺ + F + 2 e⁻", "ωB97M-V": 12.09, "PBE0-D3(BJ)": 12.08, "r²SCAN-D4": 12.19, "B2GP-PLYP-D3(BJ)": 12.2, "CCSD(T)": 12.2}, {"member": "e⁻ + LuF2 → LuF⁺ + F + 2 e⁻", "ωB97M-V": 12.92, "PBE0-D3(BJ)": 12.84, "r²SCAN-D4": 13.08, "B2GP-PLYP-D3(BJ)": 12.84, "CCSD(T)": 12.84}, {"member": "e⁻ + TiF2 → TiF⁺ + F + 2 e⁻", "ωB97M-V": 13.21, "PBE0-D3(BJ)": 13.26, "r²SCAN-D4": 13.58, "B2GP-PLYP-D3(BJ)": 13.34, "CCSD(T)": 13.51}, {"member": "e⁻ + HfF2 → HfF⁺ + F + 2 e⁻", "note": "In ωB97M-V, HfF⁺ is a mixture of spins (⟨S²⟩ is 0.38, against 0.00 for a pure singlet), and no energy is corrected for that.", "ωB97M-V": 13.86, "PBE0-D3(BJ)": 13.7, "r²SCAN-D4": 13.87, "B2GP-PLYP-D3(BJ)": 13.9, "CCSD(T)": 14.02}, {"member": "e⁻ + NbF2 → NbF⁺ + F + 2 e⁻", "note": "In B2GP-PLYP-D3(BJ), NbF⁺ slid away from the electronic state that it started in.", "ωB97M-V": 13.79, "PBE0-D3(BJ)": 13.83, "r²SCAN-D4": 13.98, "B2GP-PLYP-D3(BJ)": 13.98, "CCSD(T)": 14.11}, {"member": "e⁻ + TaF2 → TaF⁺ + F + 2 e⁻", "note": "The methods disagree on the spin of TaF2: the doublet is lower in ωB97M-V, by up to 0.05 eV. The relaxed TaF2 is taken as the quartet in every method.", "ωB97M-V": 14.12, "PBE0-D3(BJ)": 14.1, "r²SCAN-D4": 14.29, "B2GP-PLYP-D3(BJ)": 14.18, "CCSD(T)": 14.17}, {"member": "e⁻ + CrF2 → CrF⁺ + F + 2 e⁻", "ωB97M-V": 13.11, "PBE0-D3(BJ)": 13.13, "r²SCAN-D4": 13.46, "B2GP-PLYP-D3(BJ)": 13.11, "CCSD(T)": 13.28}, {"member": "e⁻ + MoF2 → MoF⁺ + F + 2 e⁻", "ωB97M-V": 13.12, "PBE0-D3(BJ)": 13.16, "r²SCAN-D4": 13.51, "B2GP-PLYP-D3(BJ)": 13.18, "CCSD(T)": 13.27}, {"member": "e⁻ + WF2 → WF⁺ + F + 2 e⁻", "note": "The methods disagree on the spin of WF2: the singlet is lower in r²SCAN-D4, by up to 0.13 eV. The relaxed WF2 is taken as the triplet in every method. The methods disagree on the spin of WF2: the quintet is lower in r²SCAN-D4, by up to 0.09 eV. The relaxed WF2 is taken as the triplet in every method.", "ωB97M-V": 14.58, "PBE0-D3(BJ)": 14.1, "r²SCAN-D4": 14.12, "B2GP-PLYP-D3(BJ)": 14.47, "CCSD(T)": 14.39}, {"member": "e⁻ + MnF2 → MnF⁺ + F + 2 e⁻", "ωB97M-V": 13.51, "PBE0-D3(BJ)": 13.47, "r²SCAN-D4": 13.67, "B2GP-PLYP-D3(BJ)": 13.52, "CCSD(T)": 13.65}, {"member": "e⁻ + ReF2 → ReF⁺ + F + 2 e⁻", "ωB97M-V": 13.55, "PBE0-D3(BJ)": 13.51, "r²SCAN-D4": 13.64, "B2GP-PLYP-D3(BJ)": 13.57, "CCSD(T)": 13.57}, {"member": "e⁻ + FeF2 → FeF⁺ + F + 2 e⁻", "ωB97M-V": 13.88, "PBE0-D3(BJ)": 13.84, "r²SCAN-D4": 14.05, "B2GP-PLYP-D3(BJ)": 13.91, "CCSD(T)": 14.04}, {"member": "e⁻ + RuF2 → RuF⁺ + F + 2 e⁻", "ωB97M-V": 13.35, "PBE0-D3(BJ)": 13.36, "r²SCAN-D4": 13.6, "B2GP-PLYP-D3(BJ)": 13.4, "CCSD(T)": 13.48}, {"member": "e⁻ + OsF2 → OsF⁺ + F + 2 e⁻", "ωB97M-V": 14.08, "PBE0-D3(BJ)": 14.03, "r²SCAN-D4": 14.22, "B2GP-PLYP-D3(BJ)": 14.07, "CCSD(T)": 14.08}, {"member": "e⁻ + CoF2 → CoF⁺ + F + 2 e⁻", "ωB97M-V": 13.96, "PBE0-D3(BJ)": 13.92, "r²SCAN-D4": 14.11, "B2GP-PLYP-D3(BJ)": 13.98, "CCSD(T)": 14.1}, {"member": "e⁻ + RhF2 → RhF⁺ + F + 2 e⁻", "ωB97M-V": 13.48, "PBE0-D3(BJ)": 13.46, "r²SCAN-D4": 13.62, "B2GP-PLYP-D3(BJ)": 13.53, "CCSD(T)": 13.59}, {"member": "e⁻ + IrF2 → IrF⁺ + F + 2 e⁻", "ωB97M-V": 14.26, "PBE0-D3(BJ)": 14.21, "r²SCAN-D4": 14.26, "B2GP-PLYP-D3(BJ)": 14.25, "CCSD(T)": 14.25}, {"member": "e⁻ + NiF2 → NiF⁺ + F + 2 e⁻", "ωB97M-V": 14.24, "PBE0-D3(BJ)": 14.19, "r²SCAN-D4": 14.52, "B2GP-PLYP-D3(BJ)": 14.29, "CCSD(T)": 14.45}, {"member": "e⁻ + PtF2 → PtF⁺ + F + 2 e⁻", "note": "The singlet of PtF⁺ lies too close to its triplet to be sure of its spin.", "ωB97M-V": 14.23, "PBE0-D3(BJ)": 14.36, "r²SCAN-D4": 14.89, "B2GP-PLYP-D3(BJ)": 14.4, "CCSD(T)": 14.49}, {"member": "e⁻ + CuF2 → CuF⁺ + F + 2 e⁻", "ωB97M-V": 14.11, "PBE0-D3(BJ)": 14.08, "r²SCAN-D4": 14.3, "B2GP-PLYP-D3(BJ)": 14.25, "CCSD(T)": 14.33}, {"member": "e⁻ + AuF2 → AuF⁺ + F + 2 e⁻", "note": "In B2GP-PLYP-D3(BJ), AuF2 slid away from the electronic state that it started in.", "ωB97M-V": 13.75, "PBE0-D3(BJ)": 13.92, "r²SCAN-D4": 14.5, "B2GP-PLYP-D3(BJ)": 13.92, "CCSD(T)": 13.84}, {"member": "e⁻ + ZnF2 → ZnF⁺ + F + 2 e⁻", "ωB97M-V": 14.5, "PBE0-D3(BJ)": 14.46, "r²SCAN-D4": 14.74, "B2GP-PLYP-D3(BJ)": 14.52, "CCSD(T)": 14.59}, {"member": "e⁻ + CdF2 → CdF⁺ + F + 2 e⁻", "ωB97M-V": 13.38, "PBE0-D3(BJ)": 13.35, "r²SCAN-D4": 13.57, "B2GP-PLYP-D3(BJ)": 13.43, "CCSD(T)": 13.46}, {"member": "e⁻ + AlF2 → AlF⁺ + F + 2 e⁻", "ωB97M-V": 14.06, "PBE0-D3(BJ)": 14.09, "r²SCAN-D4": 14.21, "B2GP-PLYP-D3(BJ)": 14.12, "CCSD(T)": 14.2}, {"member": "e⁻ + GaF2 → GaF⁺ + F + 2 e⁻", "ωB97M-V": 13.44, "PBE0-D3(BJ)": 13.37, "r²SCAN-D4": 13.58, "B2GP-PLYP-D3(BJ)": 13.44, "CCSD(T)": 13.51}, {"member": "e⁻ + InF2 → InF⁺ + F + 2 e⁻", "ωB97M-V": 12.56, "PBE0-D3(BJ)": 12.44, "r²SCAN-D4": 12.64, "B2GP-PLYP-D3(BJ)": 12.51, "CCSD(T)": 12.58}, {"member": "e⁻ + CF2 → CF⁺ + F + 2 e⁻", "note": "It's within the check.", "ωB97M-V": 14.47, "PBE0-D3(BJ)": 14.63, "r²SCAN-D4": 14.73, "B2GP-PLYP-D3(BJ)": 14.43, "CCSD(T)": 14.35}, {"member": "e⁻ + SiF2 → SiF⁺ + F + 2 e⁻", "ωB97M-V": 13.83, "PBE0-D3(BJ)": 13.92, "r²SCAN-D4": 14.08, "B2GP-PLYP-D3(BJ)": 13.88, "CCSD(T)": 13.98}, {"member": "e⁻ + GeF2 → GeF⁺ + F + 2 e⁻", "ωB97M-V": 13.06, "PBE0-D3(BJ)": 13.07, "r²SCAN-D4": 13.28, "B2GP-PLYP-D3(BJ)": 13.1, "CCSD(T)": 13.16}, {"member": "e⁻ + SnF2 → SnF⁺ + F + 2 e⁻", "ωB97M-V": 12.44, "PBE0-D3(BJ)": 12.38, "r²SCAN-D4": 12.6, "B2GP-PLYP-D3(BJ)": 12.42, "CCSD(T)": 12.5}, {"member": "e⁻ + PbF2 → PbF⁺ + F + 2 e⁻", "ωB97M-V": 11.94, "PBE0-D3(BJ)": 11.89, "r²SCAN-D4": 12.08, "B2GP-PLYP-D3(BJ)": 11.92, "CCSD(T)": 11.97}, {"member": "e⁻ + AsF2 → AsF⁺ + F + 2 e⁻", "ωB97M-V": 13.81, "PBE0-D3(BJ)": 13.88, "r²SCAN-D4": 14.07, "B2GP-PLYP-D3(BJ)": 13.82, "CCSD(T)": 13.87}, {"member": "e⁻ + SbF2 → SbF⁺ + F + 2 e⁻", "ωB97M-V": 13.07, "PBE0-D3(BJ)": 13.07, "r²SCAN-D4": 13.27, "B2GP-PLYP-D3(BJ)": 13.05, "CCSD(T)": 13.11}, {"member": "e⁻ + BiF2 → BiF⁺ + F + 2 e⁻", "ωB97M-V": 12.15, "PBE0-D3(BJ)": 12.14, "r²SCAN-D4": 12.33, "B2GP-PLYP-D3(BJ)": 12.12, "CCSD(T)": 12.13}, {"member": "e⁻ + OF2 → OF⁺ + F + 2 e⁻", "ωB97M-V": 14.33, "PBE0-D3(BJ)": 14.16, "r²SCAN-D4": 14.21, "B2GP-PLYP-D3(BJ)": 14.16, "CCSD(T)": 14.31}, {"member": "e⁻ + SF2 → SF⁺ + F + 2 e⁻", "ωB97M-V": 14.03, "PBE0-D3(BJ)": 13.83, "r²SCAN-D4": 13.83, "B2GP-PLYP-D3(BJ)": 13.76, "CCSD(T)": 13.91}, {"member": "e⁻ + SeF2 → SeF⁺ + F + 2 e⁻", "ωB97M-V": 13.34, "PBE0-D3(BJ)": 13.24, "r²SCAN-D4": 13.31, "B2GP-PLYP-D3(BJ)": 13.22, "CCSD(T)": 13.34}, {"member": "e⁻ + TeF2 → TeF⁺ + F + 2 e⁻", "ωB97M-V": 12.8, "PBE0-D3(BJ)": 12.7, "r²SCAN-D4": 12.76, "B2GP-PLYP-D3(BJ)": 12.69, "CCSD(T)": 12.82}, {"member": "e⁻ + ClF2 → ClF⁺ + F + 2 e⁻", "ωB97M-V": 13.25, "PBE0-D3(BJ)": 13.4, "r²SCAN-D4": 13.69, "B2GP-PLYP-D3(BJ)": 13.2, "CCSD(T)": 13.18}, {"member": "e⁻ + BrF2 → BrF⁺ + F + 2 e⁻", "ωB97M-V": 12.85, "PBE0-D3(BJ)": 13.0, "r²SCAN-D4": 13.25, "B2GP-PLYP-D3(BJ)": 12.86, "CCSD(T)": 12.81}, {"member": "e⁻ + IF2 → IF⁺ + F + 2 e⁻", "ωB97M-V": 12.44, "PBE0-D3(BJ)": 12.53, "r²SCAN-D4": 12.73, "B2GP-PLYP-D3(BJ)": 12.43, "CCSD(T)": 12.43}, {"member": "e⁻ + XeF2 → XeF⁺ + F + 2 e⁻", "ωB97M-V": 12.73, "PBE0-D3(BJ)": 12.84, "r²SCAN-D4": 13.05, "B2GP-PLYP-D3(BJ)": 12.78, "CCSD(T)": 12.79}], "agreement": {"margin": 0.05, "all methods": {"on_each_member's_sign": {"agree": 49, "disagree": 0}, "on_each_pair's_order": {"agree": 1030, "disagree": 68, "too_close_to_tell": 78}}, "PBE0-D3(BJ) against ωB97M-V": {"on_each_member's_sign": {"agree": 49, "disagree": 0}, "on_each_pair's_order": {"agree": 1090, "disagree": 17, "too_close_to_tell": 69}, "mean_difference": -0.022, "mean_absolute_difference_as_percent_of_the_mean_size": 0.6, "mean_absolute_difference_in_changes_between_members_as_percent_of_their_mean_size": 10.8}, "r²SCAN-D4 against ωB97M-V": {"on_each_member's_sign": {"agree": 49, "disagree": 0}, "on_each_pair's_order": {"agree": 1053, "disagree": 47, "too_close_to_tell": 76}, "mean_difference": 0.163, "mean_absolute_difference_as_percent_of_the_mean_size": 1.5, "mean_absolute_difference_in_changes_between_members_as_percent_of_their_mean_size": 20.3}, "B2GP-PLYP-D3(BJ) against ωB97M-V": {"on_each_member's_sign": {"agree": 49, "disagree": 0}, "on_each_pair's_order": {"agree": 1095, "disagree": 19, "too_close_to_tell": 62}, "mean_difference": 0.0173, "mean_absolute_difference_as_percent_of_the_mean_size": 0.5, "mean_absolute_difference_in_changes_between_members_as_percent_of_their_mean_size": 9.2}, "CCSD(T) against ωB97M-V": {"on_each_member's_sign": {"agree": 49, "disagree": 0}, "on_each_pair's_order": {"agree": 1088, "disagree": 21, "too_close_to_tell": 67}, "mean_difference": 0.0773, "mean_absolute_difference_as_percent_of_the_mean_size": 0.8, "mean_absolute_difference_in_changes_between_members_as_percent_of_their_mean_size": 12.1}}}, {"quantity": "the threshold at 0 K of dissociative attachment, with the electron on what remains, in eV", "methods_and_checks": ["A threshold is the least energy that an electron has to bring for the parts at rest, with no barrier or resonance calculated, and a negative one means that the step gives out energy. Single points in PySCF, in a triple-zeta basis with diffuse functions (quadruple zeta for CCSD(T)), on ωB97X-D3(BJ) structures, with a shared spin–orbit shift and, unless the value is vertical, zero-point energy. A member may never have been made. Each ion has the lowest form that any start reached. Other isomers weren't searched for, and may lie lower. Thresholds of attachment aren't checked against measurements."], "members": [{"member": "e⁻ + BeF2 → BeF⁻ + F", "ωB97M-V": 6.06, "PBE0-D3(BJ)": 5.94, "r²SCAN-D4": 6.09, "B2GP-PLYP-D3(BJ)": 6.15, "CCSD(T)": 6.17}, {"member": "e⁻ + MgF2 → MgF⁻ + F", "ωB97M-V": 4.58, "PBE0-D3(BJ)": 4.41, "r²SCAN-D4": 4.64, "B2GP-PLYP-D3(BJ)": 4.65, "CCSD(T)": 4.67}, {"member": "e⁻ + CaF2 → CaF⁻ + F", "ωB97M-V": 5.05, "PBE0-D3(BJ)": 4.89, "r²SCAN-D4": 5.18, "B2GP-PLYP-D3(BJ)": 4.98, "CCSD(T)": 5.01}, {"member": "e⁻ + SrF2 → SrF⁻ + F", "ωB97M-V": 5.01, "PBE0-D3(BJ)": 4.84, "r²SCAN-D4": 5.11, "B2GP-PLYP-D3(BJ)": 4.94, "CCSD(T)": 4.88}, {"member": "e⁻ + BaF2 → BaF⁻ + F", "ωB97M-V": 5.32, "PBE0-D3(BJ)": 5.15, "r²SCAN-D4": 5.43, "B2GP-PLYP-D3(BJ)": 5.2, "CCSD(T)": 5.15}, {"member": "e⁻ + ScF2 → ScF⁻ + F", "ωB97M-V": 5.56, "PBE0-D3(BJ)": 5.54, "r²SCAN-D4": 5.81, "B2GP-PLYP-D3(BJ)": 5.73, "CCSD(T)": 5.68}, {"member": "e⁻ + YF2 → YF⁻ + F", "ωB97M-V": 6.07, "PBE0-D3(BJ)": 5.92, "r²SCAN-D4": 6.02, "B2GP-PLYP-D3(BJ)": 6.15, "CCSD(T)": 5.93}, {"member": "e⁻ + LaF2 → LaF⁻ + F", "note": "In the reference determinant of B2GP-PLYP-D3(BJ), LaF⁻ is a mixture of spins (⟨S²⟩ is 0.90, against 0.75 for a pure doublet), which makes B2GP-PLYP-D3(BJ) less sure.", "ωB97M-V": 5.95, "PBE0-D3(BJ)": 5.79, "r²SCAN-D4": 5.92, "B2GP-PLYP-D3(BJ)": 5.92, "CCSD(T)": 5.75}, {"member": "e⁻ + TiF2 → TiF⁻ + F", "ωB97M-V": 5.43, "PBE0-D3(BJ)": 5.45, "r²SCAN-D4": 5.72, "B2GP-PLYP-D3(BJ)": 5.54, "CCSD(T)": 5.5}, {"member": "e⁻ + HfF2 → HfF⁻ + F", "ωB97M-V": 6.72, "PBE0-D3(BJ)": 6.36, "r²SCAN-D4": 6.56, "B2GP-PLYP-D3(BJ)": 6.71, "CCSD(T)": 6.69}, {"member": "e⁻ + NbF2 → NbF⁻ + F", "note": "The methods disagree on the spin of NbF⁻: the sextet is lower in r²SCAN-D4, by up to 0.13 eV. The relaxed NbF⁻ is taken as the quartet in every method.", "ωB97M-V": 5.66, "PBE0-D3(BJ)": 5.72, "r²SCAN-D4": 5.88, "B2GP-PLYP-D3(BJ)": 5.83, "CCSD(T)": 5.67}, {"member": "e⁻ + TaF2 → TaF⁻ + F", "note": "The methods disagree on the spin of TaF2: the doublet is lower in ωB97M-V, by up to 0.05 eV. The relaxed TaF2 is taken as the quartet in every method.", "ωB97M-V": 5.83, "PBE0-D3(BJ)": 5.95, "r²SCAN-D4": 6.18, "B2GP-PLYP-D3(BJ)": 6.06, "CCSD(T)": 5.88}, {"member": "e⁻ + CrF2 → CrF⁻ + F", "ωB97M-V": 4.22, "PBE0-D3(BJ)": 4.25, "r²SCAN-D4": 4.44, "B2GP-PLYP-D3(BJ)": 4.32, "CCSD(T)": 4.31}, {"member": "e⁻ + MoF2 → MoF⁻ + F", "note": "The methods disagree on the spin of MoF⁻: the septet is lower in r²SCAN-D4, by up to 0.07 eV. The relaxed MoF⁻ is taken as the quintet in every method.", "ωB97M-V": 4.38, "PBE0-D3(BJ)": 4.47, "r²SCAN-D4": 4.63, "B2GP-PLYP-D3(BJ)": 4.48, "CCSD(T)": 4.31}, {"member": "e⁻ + WF2 → WF⁻ + F", "note": "The methods disagree on the spin of WF2: the singlet is lower in r²SCAN-D4, by up to 0.13 eV. The relaxed WF2 is taken as the triplet in every method. The methods disagree on the spin of WF2: the quintet is lower in r²SCAN-D4, by up to 0.09 eV. The relaxed WF2 is taken as the triplet in every method.", "ωB97M-V": 5.25, "PBE0-D3(BJ)": 4.98, "r²SCAN-D4": 5.05, "B2GP-PLYP-D3(BJ)": 5.3, "CCSD(T)": 5.05}, {"member": "e⁻ + MnF2 → MnF⁻ + F", "ωB97M-V": 4.25, "PBE0-D3(BJ)": 4.39, "r²SCAN-D4": 4.6, "B2GP-PLYP-D3(BJ)": 4.36, "CCSD(T)": 4.38}, {"member": "e⁻ + ReF2 → ReF⁻ + F", "ωB97M-V": 3.96, "PBE0-D3(BJ)": 4.26, "r²SCAN-D4": 4.45, "B2GP-PLYP-D3(BJ)": 4.13, "CCSD(T)": 4.01}, {"member": "e⁻ + FeF2 → FeF⁻ + F", "ωB97M-V": 4.28, "PBE0-D3(BJ)": 4.28, "r²SCAN-D4": 4.35, "B2GP-PLYP-D3(BJ)": 4.37, "CCSD(T)": 4.36}, {"member": "e⁻ + RuF2 → RuF⁻ + F", "ωB97M-V": 3.91, "PBE0-D3(BJ)": 3.9, "r²SCAN-D4": 3.99, "B2GP-PLYP-D3(BJ)": 3.86, "CCSD(T)": 3.77}, {"member": "e⁻ + OsF2 → OsF⁻ + F", "ωB97M-V": 3.56, "PBE0-D3(BJ)": 3.6, "r²SCAN-D4": 3.64, "B2GP-PLYP-D3(BJ)": 3.52, "CCSD(T)": 3.38}, {"member": "e⁻ + CoF2 → CoF⁻ + F", "ωB97M-V": 3.84, "PBE0-D3(BJ)": 3.81, "r²SCAN-D4": 3.78, "B2GP-PLYP-D3(BJ)": 3.94, "CCSD(T)": 3.94}, {"member": "e⁻ + RhF2 → RhF⁻ + F", "note": "The methods disagree on the spin of RhF⁻: the doublet is lower in ωB97M-V, by up to 0.05 eV. The relaxed RhF⁻ is taken as the quartet in every method. In r²SCAN-D4, RhF⁻ slid away from the electronic state that it started in.", "ωB97M-V": 3.23, "PBE0-D3(BJ)": 3.12, "r²SCAN-D4": 3.19, "B2GP-PLYP-D3(BJ)": 3.1, "CCSD(T)": 3.14}, {"member": "e⁻ + IrF2 → IrF⁻ + F", "ωB97M-V": 3.31, "PBE0-D3(BJ)": 3.14, "r²SCAN-D4": 2.99, "B2GP-PLYP-D3(BJ)": 3.07, "CCSD(T)": 2.97}, {"member": "e⁻ + NiF2 → NiF⁻ + F", "note": "The methods disagree on the spin of NiF⁻: the singlet is lower in B2GP-PLYP-D3(BJ), by up to 0.20 eV. The relaxed NiF⁻ is taken as the triplet in every method. In ωB97M-V and CCSD(T), NiF⁻ slid away from the electronic state that it started in.", "ωB97M-V": 3.59, "PBE0-D3(BJ)": 3.57, "r²SCAN-D4": 3.73, "B2GP-PLYP-D3(BJ)": 3.73, "CCSD(T)": 3.82}, {"member": "e⁻ + PtF2 → PtF⁻ + F", "ωB97M-V": 2.31, "PBE0-D3(BJ)": 2.29, "r²SCAN-D4": 2.57, "B2GP-PLYP-D3(BJ)": 2.07, "CCSD(T)": 2.09}, {"member": "e⁻ + CuF2 → CuF⁻ + F", "ωB97M-V": 2.56, "PBE0-D3(BJ)": 2.48, "r²SCAN-D4": 2.51, "B2GP-PLYP-D3(BJ)": 2.05, "CCSD(T)": 2.56}, {"member": "e⁻ + AuF2 → AuF⁻ + F", "note": "The spin–orbit shift, which is only rough for a transition metal's ions, is 0.34 eV for this value. In B2GP-PLYP-D3(BJ), AuF2 slid away from the electronic state that it started in.", "ωB97M-V": 0.94, "PBE0-D3(BJ)": 0.93, "r²SCAN-D4": 1.26, "B2GP-PLYP-D3(BJ)": 0.72, "CCSD(T)": 0.65}, {"member": "e⁻ + ZnF2 → ZnF⁻ + F", "ωB97M-V": 3.15, "PBE0-D3(BJ)": 3.08, "r²SCAN-D4": 3.2, "B2GP-PLYP-D3(BJ)": 3.18, "CCSD(T)": 3.3}, {"member": "e⁻ + CdF2 → CdF⁻ + F", "ωB97M-V": 2.38, "PBE0-D3(BJ)": 2.23, "r²SCAN-D4": 2.37, "B2GP-PLYP-D3(BJ)": 2.21, "CCSD(T)": 2.24}, {"member": "e⁻ + InF2 → InF⁻ + F", "ωB97M-V": 2.37, "PBE0-D3(BJ)": 2.24, "r²SCAN-D4": 2.42, "B2GP-PLYP-D3(BJ)": 2.28, "CCSD(T)": 2.3}, {"member": "e⁻ + CF2 → CF⁻ + F", "ωB97M-V": 4.92, "PBE0-D3(BJ)": 4.66, "r²SCAN-D4": 4.58, "B2GP-PLYP-D3(BJ)": 4.75, "CCSD(T)": 4.86}, {"member": "e⁻ + SiF2 → SiF⁻ + F", "ωB97M-V": 5.92, "PBE0-D3(BJ)": 5.44, "r²SCAN-D4": 5.49, "B2GP-PLYP-D3(BJ)": 5.78, "CCSD(T)": 5.79}, {"member": "e⁻ + GeF2 → GeF⁻ + F", "ωB97M-V": 4.73, "PBE0-D3(BJ)": 4.46, "r²SCAN-D4": 4.53, "B2GP-PLYP-D3(BJ)": 4.7, "CCSD(T)": 4.7}, {"member": "e⁻ + SnF2 → SnF⁻ + F", "ωB97M-V": 4.16, "PBE0-D3(BJ)": 3.94, "r²SCAN-D4": 4.03, "B2GP-PLYP-D3(BJ)": 4.16, "CCSD(T)": 4.15}, {"member": "e⁻ + PbF2 → PbF⁻ + F", "ωB97M-V": 3.49, "PBE0-D3(BJ)": 3.33, "r²SCAN-D4": 3.42, "B2GP-PLYP-D3(BJ)": 3.5, "CCSD(T)": 3.5}, {"member": "e⁻ + AsF2 → AsF⁻ + F", "ωB97M-V": 3.55, "PBE0-D3(BJ)": 3.5, "r²SCAN-D4": 3.63, "B2GP-PLYP-D3(BJ)": 3.59, "CCSD(T)": 3.56}, {"member": "e⁻ + SbF2 → SbF⁻ + F", "ωB97M-V": 3.19, "PBE0-D3(BJ)": 3.13, "r²SCAN-D4": 3.3, "B2GP-PLYP-D3(BJ)": 3.25, "CCSD(T)": 3.24}, {"member": "e⁻ + BiF2 → BiF⁻ + F", "ωB97M-V": 2.34, "PBE0-D3(BJ)": 2.31, "r²SCAN-D4": 2.5, "B2GP-PLYP-D3(BJ)": 2.42, "CCSD(T)": 2.41}, {"member": "e⁻ + OF2 → OF⁻ + F", "ωB97M-V": -0.54, "PBE0-D3(BJ)": -0.45, "r²SCAN-D4": -0.32, "B2GP-PLYP-D3(BJ)": -0.73, "CCSD(T)": -0.62}, {"member": "e⁻ + SF2 → SF⁻ + F", "ωB97M-V": 1.65, "PBE0-D3(BJ)": 1.61, "r²SCAN-D4": 1.68, "B2GP-PLYP-D3(BJ)": 1.54, "CCSD(T)": 1.56}, {"member": "e⁻ + SeF2 → SeF⁻ + F", "ωB97M-V": 1.33, "PBE0-D3(BJ)": 1.3, "r²SCAN-D4": 1.4, "B2GP-PLYP-D3(BJ)": 1.29, "CCSD(T)": 1.33}, {"member": "e⁻ + TeF2 → TeF⁻ + F", "ωB97M-V": 1.5, "PBE0-D3(BJ)": 1.45, "r²SCAN-D4": 1.58, "B2GP-PLYP-D3(BJ)": 1.51, "CCSD(T)": 1.57}, {"member": "e⁻ + ClF2 → ClF⁻ + F", "ωB97M-V": -1.62, "PBE0-D3(BJ)": -1.53, "r²SCAN-D4": -1.38, "B2GP-PLYP-D3(BJ)": -1.72, "CCSD(T)": -1.64}, {"member": "e⁻ + BrF2 → BrF⁻ + F", "ωB97M-V": -1.08, "PBE0-D3(BJ)": -1.02, "r²SCAN-D4": -0.89, "B2GP-PLYP-D3(BJ)": -1.1, "CCSD(T)": -1.04}, {"member": "e⁻ + IF2 → IF⁻ + F", "ωB97M-V": -0.09, "PBE0-D3(BJ)": -0.09, "r²SCAN-D4": 0.05, "B2GP-PLYP-D3(BJ)": -0.08, "CCSD(T)": 0.04}, {"member": "e⁻ + XeF2 → XeF⁻ (as loosely held pieces) + F", "note": "XeF⁻ has 1 stretched or broken Xe–F bond (3.03 Å). Without the long bond, its pieces are Xe (Hirshfeld charge -0.11) and F (Hirshfeld charge -0.89). So this value isn't comparable with an intact ion's.", "ωB97M-V": -1.12, "PBE0-D3(BJ)": -0.94, "r²SCAN-D4": -0.74, "B2GP-PLYP-D3(BJ)": -1.15, "CCSD(T)": -0.97}], "agreement": {"margin": 0.05, "all methods": {"on_each_member's_sign": {"agree": 45, "disagree": 0, "too_close_to_tell": 1}, "on_each_pair's_order": {"agree": 974, "disagree": 34, "too_close_to_tell": 27}}, "PBE0-D3(BJ) against ωB97M-V": {"on_each_member's_sign": {"agree": 46, "disagree": 0}, "on_each_pair's_order": {"agree": 998, "disagree": 7, "too_close_to_tell": 30}, "mean_difference": -0.0648, "mean_absolute_difference_as_percent_of_the_mean_size": 3.2, "mean_absolute_difference_in_changes_between_members_as_percent_of_their_mean_size": 6.8}, "r²SCAN-D4 against ωB97M-V": {"on_each_member's_sign": {"agree": 45, "disagree": 0, "too_close_to_tell": 1}, "on_each_pair's_order": {"agree": 985, "disagree": 22, "too_close_to_tell": 28}, "mean_difference": 0.0763, "mean_absolute_difference_as_percent_of_the_mean_size": 4.5, "mean_absolute_difference_in_changes_between_members_as_percent_of_their_mean_size": 9.3}, "B2GP-PLYP-D3(BJ) against ωB97M-V": {"on_each_member's_sign": {"agree": 46, "disagree": 0}, "on_each_pair's_order": {"agree": 999, "disagree": 10, "too_close_to_tell": 26}, "mean_difference": -0.0174, "mean_absolute_difference_as_percent_of_the_mean_size": 2.8, "mean_absolute_difference_in_changes_between_members_as_percent_of_their_mean_size": 6.5}, "CCSD(T) against ωB97M-V": {"on_each_member's_sign": {"agree": 45, "disagree": 0, "too_close_to_tell": 1}, "on_each_pair's_order": {"agree": 1000, "disagree": 9, "too_close_to_tell": 26}, "mean_difference": -0.023, "mean_absolute_difference_as_percent_of_the_mean_size": 2.8, "mean_absolute_difference_in_changes_between_members_as_percent_of_their_mean_size": 6.2}}}]}